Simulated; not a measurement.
{"formula": "Li3AlN2", "space_group": "Ia-3", "property": "band gap under pressure", "method": {"name": "r²SCAN, from cells of slightly less and more volume with the shape and atoms relaxed, at 0 K", "program": "dft", "known_error": "In our tests of r²SCAN on nine mostly stiff crystals without moments, the gap's dE/d ln V was on average 1.0 eV from the measured one and its dE/dP 7 meV per GPa, though a soft crystal's error per GPa can be many times that."}, "notes": ["The remaining notes are on the crystal's structure and ground state.", "The gap in r²SCAN is typically 20 to 30% too narrow, by our tests."], "caution": "Some of these results are doubtful; see the notes after them.", "structure": {"cell": {"a": 9.425}, "sites": [["Li", "48e", 0.1112, 0.1515, 0.3757], ["Al", "16c", 0.1154, 0.1154, 0.1154], ["N", "8a", 0, 0, 0], ["N", "24d", 0.217, 0, 0.25]], "relaxed_in": "r²SCAN", "starting_structure": "a measured one from the Crystallography Open Database"}, "values": {"gap_slope_with_pressure_meV_per_GPa": 3.3, "gap_slope_with_log_volume_eV": -0.38, "least_direct_gap_slope_with_log_volume_eV": -0.35, "hydrostatic_bulk_modulus_GPa": 112}, "ground_state": {"method": "r²SCAN", "program": "dft", "energy_above_hull_meV_per_atom": 0, "band_gap_eV": 3.57, "magnetic_order": "none"}, "notes_on_the_results": {"notes": ["With 2% less and more volume (steps of 0.02 in ln V), and the shape and atoms relaxed, the pressure changes by +2.35 and −2.14 GPa, which is a bulk modulus of 112 GPa.", "The r²SCAN gap changes by +8 meV when squeezed and by −7 meV when stretched, so dE/d ln V is −0.38 eV and dE/dP is 3.3 meV per GPa.", "The least direct gap changes by +7 meV when squeezed and by −7 meV when stretched, so its dE/d ln V is −0.35 eV and its dE/dP is 3.1 meV per GPa.", "A slope of under 1 eV in the volume is within the method's error, so even its sign is unsure."]}, "run_times": {"this_property": ["r²SCAN relaxation in a fixed cell, 3 runs (48 atoms, 5×5×5 k-mesh): from 12 s (3 steps) to 14 s (5 steps) on 16 vCPUs (AMD EPYC), summing to 40 s.", "r²SCAN single point with band energies, 3 runs (48 atoms, 3×3×3 k-mesh, bands at 9 k-points): 5 to 7 s each on 16 vCPUs (AMD EPYC), summing to 19 s.", "Together these used 16 vCPU-minutes."]}}